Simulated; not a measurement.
{"series": "Ions by the loss of OMe from M(SiMe3)(OMe)3, in the gas", "what_changes": "the central atom, M", "about": "These values are gathered from the members' own records, and the series may have further members that aren't given here. A pair of members is compared in the methods that have both. The methods disagree on it if two put it in opposite orders, each by more than any stated margin, and it's otherwise too close to tell if one is within that margin. Signs are counted likewise. A percentage is null where the mean size is within the margin. Agreement between methods doesn't show that they're right.", "quantities": [{"quantity": "the threshold at 0 K of dissociative attachment, with the electron on what is lost, in eV", "methods_and_checks": ["A threshold is the least energy that an electron has to bring for the parts at rest, with no barrier or resonance calculated, and a negative one means that the step gives out energy. Single points in PySCF, in a triple-zeta basis with diffuse functions (quadruple zeta for CCSD(T)), on ωB97X-D3(BJ) structures, with a shared spin–orbit shift and, unless the value is vertical, zero-point energy. A member may never have been made. Each ion has the lowest form that any start reached. Other isomers weren't searched for, and may lie lower. Thresholds of attachment aren't checked against measurements."], "members": [{"member": "e⁻ + Ti(SiMe3)(OMe)3 → Ti(SiMe3)(OMe)2 + OCH3⁻", "ωB97M-V": 2.87, "PBE0-D3(BJ)": 2.94, "r²SCAN-D4": 3.15, "B2GP-PLYP-D3(BJ)": 3.17}, {"member": "e⁻ + Zr(SiMe3)(OMe)3 → Zr(SiMe3)(OMe)2 + OCH3⁻", "ωB97M-V": 3.7, "PBE0-D3(BJ)": 3.64, "r²SCAN-D4": 3.6, "B2GP-PLYP-D3(BJ)": 3.82}, {"member": "e⁻ + Hf(SiMe3)(OMe)3 → Hf(SiMe3)(OMe)2 + OCH3⁻", "ωB97M-V": 4.01, "PBE0-D3(BJ)": 3.93, "r²SCAN-D4": 3.9, "B2GP-PLYP-D3(BJ)": 4.1}], "agreement": {"margin": 0.05, "all methods": {"on_each_member's_sign": {"agree": 3, "disagree": 0}, "on_each_pair's_order": {"agree": 3, "disagree": 0}}, "PBE0-D3(BJ) against ωB97M-V": {"on_each_member's_sign": {"agree": 3, "disagree": 0}, "on_each_pair's_order": {"agree": 3, "disagree": 0}, "mean_difference": -0.0233, "mean_absolute_difference_as_percent_of_the_mean_size": 2.0, "mean_absolute_difference_in_changes_between_members_as_percent_of_their_mean_size": 13.2}, "r²SCAN-D4 against ωB97M-V": {"on_each_member's_sign": {"agree": 3, "disagree": 0}, "on_each_pair's_order": {"agree": 3, "disagree": 0}, "mean_difference": 0.0233, "mean_absolute_difference_as_percent_of_the_mean_size": 4.6, "mean_absolute_difference_in_changes_between_members_as_percent_of_their_mean_size": 34.2}, "B2GP-PLYP-D3(BJ) against ωB97M-V": {"on_each_member's_sign": {"agree": 3, "disagree": 0}, "on_each_pair's_order": {"agree": 3, "disagree": 0}, "mean_difference": 0.17, "mean_absolute_difference_as_percent_of_the_mean_size": 4.8, "mean_absolute_difference_in_changes_between_members_as_percent_of_their_mean_size": 18.4}}}, {"quantity": "the threshold at 0 K of dissociative ionisation, in eV", "methods_and_checks": ["A threshold is the least energy that an electron has to bring for the parts at rest, with no barrier or resonance calculated, and a negative one means that the step gives out energy. Single points in PySCF, in a triple-zeta basis with diffuse functions (quadruple zeta for CCSD(T)), on ωB97X-D3(BJ) structures, with a shared spin–orbit shift and, unless the value is vertical, zero-point energy. A member may never have been made. Each ion has the lowest form that any start reached. Other isomers weren't searched for, and may lie lower. The check that follows covers only the members that are marked as within it. On 16 measured thresholds of dissociative ionisation (of halomethanes, three hydrides and three carbonyls), ωB97M-V is off by a mean of 0.25 eV (2.1%), which passes the limit of 3% that was set beforehand, as do its trends."], "members": [{"member": "e⁻ + Ti(SiMe3)(OMe)3 → Ti(SiMe3)(OMe)2⁺ (rearranged) + OCH3 + 2 e⁻", "note": "Ti(SiMe3)(OMe)2⁺ has 1 new Ti–C contact at a bonding distance (2.23 Å). So this value isn't comparable with an intact ion's.", "ωB97M-V": 10.3, "PBE0-D3(BJ)": 10.18, "r²SCAN-D4": 10.15, "B2GP-PLYP-D3(BJ)": 10.35}, {"member": "e⁻ + Zr(SiMe3)(OMe)3 → Zr(SiMe3)(OMe)2⁺ (rearranged) + OCH3 + 2 e⁻", "note": "Zr(SiMe3)(OMe)2⁺ has 1 new Zr–C contact at a bonding distance (2.37 Å). So this value isn't comparable with an intact ion's.", "ωB97M-V": 10.47, "PBE0-D3(BJ)": 10.3, "r²SCAN-D4": 10.24, "B2GP-PLYP-D3(BJ)": 10.53}, {"member": "e⁻ + Hf(SiMe3)(OMe)3 → Hf(SiMe3)(OMe)2⁺ + OCH3 + 2 e⁻", "ωB97M-V": 11.1, "PBE0-D3(BJ)": 10.88, "r²SCAN-D4": 10.9, "B2GP-PLYP-D3(BJ)": 11.14}], "agreement": {"margin": 0.05, "all methods": {"on_each_member's_sign": {"agree": 3, "disagree": 0}, "on_each_pair's_order": {"agree": 3, "disagree": 0}}, "PBE0-D3(BJ) against ωB97M-V": {"on_each_member's_sign": {"agree": 3, "disagree": 0}, "on_each_pair's_order": {"agree": 3, "disagree": 0}, "mean_difference": -0.17, "mean_absolute_difference_as_percent_of_the_mean_size": 1.6, "mean_absolute_difference_in_changes_between_members_as_percent_of_their_mean_size": 12.5}, "r²SCAN-D4 against ωB97M-V": {"on_each_member's_sign": {"agree": 3, "disagree": 0}, "on_each_pair's_order": {"agree": 3, "disagree": 0}, "mean_difference": -0.193, "mean_absolute_difference_as_percent_of_the_mean_size": 1.8, "mean_absolute_difference_in_changes_between_members_as_percent_of_their_mean_size": 10.0}, "B2GP-PLYP-D3(BJ) against ωB97M-V": {"on_each_member's_sign": {"agree": 3, "disagree": 0}, "on_each_pair's_order": {"agree": 3, "disagree": 0}, "mean_difference": 0.05, "mean_absolute_difference_as_percent_of_the_mean_size": 0.5, "mean_absolute_difference_in_changes_between_members_as_percent_of_their_mean_size": 2.5}}}, {"quantity": "the threshold at 0 K of dissociative attachment, with the electron on what remains, in eV", "methods_and_checks": ["A threshold is the least energy that an electron has to bring for the parts at rest, with no barrier or resonance calculated, and a negative one means that the step gives out energy. Single points in PySCF, in a triple-zeta basis with diffuse functions (quadruple zeta for CCSD(T)), on ωB97X-D3(BJ) structures, with a shared spin–orbit shift and, unless the value is vertical, zero-point energy. A member may never have been made. Each ion has the lowest form that any start reached. Other isomers weren't searched for, and may lie lower. Thresholds of attachment aren't checked against measurements."], "members": [{"member": "e⁻ + Ti(SiMe3)(OMe)3 → Ti(SiMe3)(OMe)2⁻ + OCH3", "ωB97M-V": 3.58, "PBE0-D3(BJ)": 3.6, "r²SCAN-D4": 3.84, "B2GP-PLYP-D3(BJ)": 4.1}, {"member": "e⁻ + Zr(SiMe3)(OMe)3 → Zr(SiMe3)(OMe)2⁻ + OCH3", "note": "The methods disagree on the spin of Zr(SiMe3)(OMe)2⁻: the singlet is lower in B2GP-PLYP-D3(BJ), by up to 0.03 eV. The relaxed Zr(SiMe3)(OMe)2⁻ is taken as the triplet in every method.", "ωB97M-V": 4.66, "PBE0-D3(BJ)": 4.47, "r²SCAN-D4": 4.41, "B2GP-PLYP-D3(BJ)": 4.9}, {"member": "e⁻ + Hf(SiMe3)(OMe)3 → Hf(SiMe3)(OMe)2⁻ + OCH3", "ωB97M-V": 5.06, "PBE0-D3(BJ)": 4.95, "r²SCAN-D4": 4.98, "B2GP-PLYP-D3(BJ)": 5.13}], "agreement": {"margin": 0.05, "all methods": {"on_each_member's_sign": {"agree": 3, "disagree": 0}, "on_each_pair's_order": {"agree": 3, "disagree": 0}}, "PBE0-D3(BJ) against ωB97M-V": {"on_each_member's_sign": {"agree": 3, "disagree": 0}, "on_each_pair's_order": {"agree": 3, "disagree": 0}, "mean_difference": -0.0933, "mean_absolute_difference_as_percent_of_the_mean_size": 2.4, "mean_absolute_difference_in_changes_between_members_as_percent_of_their_mean_size": 14.2}, "r²SCAN-D4 against ωB97M-V": {"on_each_member's_sign": {"agree": 3, "disagree": 0}, "on_each_pair's_order": {"agree": 3, "disagree": 0}, "mean_difference": -0.0233, "mean_absolute_difference_as_percent_of_the_mean_size": 4.4, "mean_absolute_difference_in_changes_between_members_as_percent_of_their_mean_size": 34.5}, "B2GP-PLYP-D3(BJ) against ωB97M-V": {"on_each_member's_sign": {"agree": 3, "disagree": 0}, "on_each_pair's_order": {"agree": 3, "disagree": 0}, "mean_difference": 0.277, "mean_absolute_difference_as_percent_of_the_mean_size": 6.2, "mean_absolute_difference_in_changes_between_members_as_percent_of_their_mean_size": 30.4}}}]}